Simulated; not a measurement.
{"formula": "La3FeC4", "space_group": "C2/m", "property": "Bader charges", "method": {"name": "r²SCAN, with Bader's analysis of the density", "program": "our DFT code", "known_error": "In our tests on over 100 crystals, our DFT code's and VASP's mean charges of an element differed by 0.01 e in the median, and by about 0.3 e at most, in perchlorates, where our DFT code's match a calculation with all the electrons."}, "notes": ["Sites are numbered by element in the order of the structure's list, and are given only where an element's atoms differ by 0.05 e or more.", "A Bader charge is not an oxidation state: in a salt it's usually smaller, and in an alloy it also counts how the atoms share the space.", "Our own script averages the atoms' charges, and gives any maximum of the density on a bond between two like atoms of a non-metal or metalloid to those atoms.", "Electrons between the atoms, as in an electride, count as an atom's unless the density has a maximum there.", "The remaining notes are on the crystal's structure and ground state.", "r²SCAN puts the magnetic metals Cr, Fe and Co too low in energy beside many of their compounds, so one that has been made can seem unstable, most of all where that element is among its competing phases.", "r²SCAN can give a metal moments that are too large, or that the real one lacks, and can choose the wrong order."], "caution": "The crystal's structure or ground state is in some doubt; see the notes after the results.", "values": {"mean_charges_e": {"La": 1.45, "Fe": -0.12, "C": -1.06}, "charges_of_unlike_sites_e": {"La1": 1.37, "La2": 1.5}, "mean_basin_volumes_Å3": {"La": 22.1, "Fe": 16.3, "C": 14.0}}, "structure": {"cell": {"a": 16.426, "b": 3.794, "c": 4.501, "beta": 99.48}, "sites": [["La", "2a", 0, 0, 0], ["La", "4i", 0.1742, 0, 0.7122], ["Fe", "2d", 0, 0.5, 0.5], ["C", "4i", 0.3352, 0, 0.7753], ["C", "4i", 0.4049, 0, 0.6582]], "relaxed_in": "r²SCAN", "starting_structure": "a calculated one from the Open Quantum Materials Database"}, "ground_state": {"method": "r²SCAN", "program": "our DFT code", "energy_above_hull_meV_per_atom": 38, "magnetic_order": "ferromagnetic", "kind_of_order_is_decided_in_this_method": false}, "notes_on_the_results": {"notes": ["The remaining notes are on the crystal's structure and ground state.", "The crystal's relaxation began in space group P-1 with 8 atoms in the primitive cell, and ended within 0.03 Å of the higher symmetry of space group C2/m.", "The magnetic order is undecided, since the lowest states are too close to rank with confidence."]}, "run_times": {"this_property": ["Our DFT code, r²SCAN single point with Bader charges (8 atoms, 864 k-points, spin-polarised): 90 s on 16 vCPUs (AMD EPYC)."]}}